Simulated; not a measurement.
{"formula": "GeO2", "space_group": "P4_2/mnm", "property": "relaxed structure and ground state", "method": {"name": "r²SCANh", "program": "dft", "in_general": "The crystal is relaxed with density functional theory in a plane-wave PAW code, using r²SCANh, a hybrid of r²SCAN with a tenth of exact exchange, with spin. DFT starts from a learned potential's guess (PET-MAD or PET-OMat) where that lies near the starting structure, and from the starting structure too where the guess goes far. A few collinear magnetic orders are tried wherever a moment survives, and the relaxation keeps the starting symmetry unless such an order lowers it. All this is at 0 K, for perfectly ordered crystals, without zero-point energy, spin–orbit coupling, a Hubbard U or long-range dispersion forces. Here r²SCAN relaxes each crystal first and searches its magnetic orders. r²SCANh then relaxes it again on a coarser k-mesh, and its energy is corrected to the usual mesh by the change that r²SCAN shows between the two. That leaves an error of about 2 meV per atom in an insulator, and up to 20 in a metal. Where both functionals give a crystal no moments and a gap of over 0.15 eV, and r²SCAN shows that the coarser mesh displaces its structure, that is corrected in the same way."}, "structure": {"cell": {"a": 4.393, "c": 2.859}, "sites": [["Ge", "2a", 0, 0, 0], ["O", "4f", 0.3059, 0.3059, 0]], "relaxed_in": "r²SCANh", "starting_structure": "a measured one from the Crystallography Open Database", "before_relaxation": {"space_group": "P4_2/mnm", "cell": {"a": 4.397, "c": 2.863}, "sites": [["Ge", "2a", 0, 0, 0], ["O", "4f", 0.3063, 0.3063, 0]]}}, "values": {"volume_Å3_per_atom": 9.2, "density_g_per_cm3": 6.3, "formation_energy_eV_per_atom": -1.833, "band_gap_eV": 3.67, "least_direct_gap_eV": 3.67, "magnetic_order": "none"}, "measured": ["Measured at an unlisted temperature: a = 4.397 Å and c = 2.863 Å (Haines et al., Physics and Chemistry of Minerals, 2000; COD 9006849). The relaxed volume is 0.3% smaller. In the measured cell, the relaxed fractional coordinates put every atom within 0.01 Å of its measured place."], "notes_on_the_results": {"notes": ["Relaxed GeO₂: space group P4_2/mnm, 6 atoms in the primitive cell, 9.20 Å³ per atom, 6.30 g/cm³", "Neighbours: Ge has 6 O (4 at 1.87 and 2 at 1.90 Å) [GeO₆ octahedron, angles 80 to 100°]. O has 3 Ge (2 at 1.87 and 1 at 1.90 Å). The shortest Ge–Ge distance is 2.86 Å.", "Formation energy: −1.833 eV per atom, from Ge (space group Fd-3m) and O₂ molecules.", "Magnetism: no moments.", "r²SCAN had relaxed the crystal to 9.31 Å³ per atom.", "Band gap (r²SCANh): 3.67 eV, direct, at Γ. On this structure r²SCAN's gap is 2.69 eV, and direct."]}, "run_times": {"this_calculation": ["r²SCAN single point, 4 runs (6 atoms): from 2 s (108 k-points) to 9 s (160 k-points, spin-polarised) on 4 vCPUs, summing to 21 s.", "r²SCAN relaxation (6 atoms, 160 k-points, 5 steps): 5 s on 4 vCPUs (AMD EPYC).", "r²SCANh relaxation (6 atoms, 108 k-points, 4 steps): 39 s on 16 vCPUs (Intel Xeon).", "r²SCAN single point with band energies, 2 runs (6 atoms, 160 k-points): 2 s (bands at 118 k-points) and 2 s (bands at 3 k-points) on 4 vCPUs.", "r²SCANh single point (6 atoms, 250 k-points): 20 s on 16 vCPUs (AMD EPYC).", "Together these used 18 vCPU-minutes."]}}